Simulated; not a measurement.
{"formula": "SrTeO4", "space_group": "Pbcn", "property": "dielectric response", "method": {"name": "r²SCAN perturbation theory, at 0 K", "program": "dft", "known_error": "In our tests against measurements, in r²SCAN, electronic permittivities of main-group and closed-shell compounds were typically 4% too high (65 crystals), and static ones under 20 were 4% off (85, mostly measured at room temperature)."}, "notes": ["The indices and the reflectance, at normal incidence, hold well below the gap and above the vibrations, and the polarisability is by Clausius and Mossotti's relation. A single permittivity is a mean over directions, and the single index and the reflectance follow from the mean electronic permittivity. The principal indices are listed lowest first, and the birefringence is their spread.", "Tensors have x along a and y in the plane of a and b, and a Born tensor is that of the atom at its site's listed position, with a row for each direction of the field. An element's sites are numbered in the structure's order.", "The listed frequencies are harmonic, at Γ and transverse, with each degenerate set given once. Stability away from Γ wasn't calculated.", "The values leave out spin–orbit coupling.", "The remaining notes are on the crystal's structure and ground state.", "The gap in r²SCAN is typically 20 to 30% too narrow, by our tests."], "values": {"static_permittivity": 9.27, "electronic_permittivity": 3.12, "ionic_permittivity": 6.15, "refractive_index": 1.77, "principal_refractive_indices": [1.696, 1.786, 1.818], "birefringence": 0.121, "reflectance_below_the_gap": 0.077, "electronic_polarisability_Å3_per_formula_unit": 9.16, "static_permittivity_tensor": [[7.24, 0, 0], [0, 7.86, 0], [0, 0, 12.7]], "electronic_permittivity_tensor": [[2.88, 0, 0], [0, 3.19, 0], [0, 0, 3.3]], "born_charges_e": [{"site": "Sr", "mean": 2.6, "tensor": [[2.73, 0, 0.27], [0, 2.72, 0], [0.17, 0, 2.34]]}, {"site": "Te", "mean": 4.53, "tensor": [[3.47, 0, -0.12], [0, 4.57, 0], [-0.18, 0, 5.55]]}, {"site": "O1", "mean": -1.82, "tensor": [[-1.42, 0.28, -0.21], [0.29, -1.7, -0.4], [-0.14, -0.61, -2.34]]}, {"site": "O2", "mean": -1.74, "tensor": [[-1.68, 0.32, 0.45], [0.28, -1.94, -0.19], [0.38, -0.03, -1.61]]}], "infrared_active_frequencies_cm-1": [54, 55, 95, 112, 131, 140, 166, 225, 231, 236, 257, 258, 347, 348, 378, 433, 510, 511, 550, 576, 577, 636, 716, 728, 753], "permittivity_that_each_adds": [0.02, 0.03, 1.33, 0.33, 0.54, 0.01, 0.86, 0.02, 0.1, 0.19, 0.74, 0.01, 0.08, 0.62, 0.2, 0.21, 0.15, 0.01, 0.11, 0.14, 0.14, 0.09, 0.12, 0.04, 0.07], "other_optical_frequencies_cm-1": [45, 64, 101, 106, 119, 129, 139, 147, 155, 156, 193, 194, 196, 202, 216, 237, 239, 248, 253, 289, 289, 313, 319, 364, 367, 390, 421, 430, 450, 527, 535, 546, 549, 573, 657, 659, 669, 680, 680, 718, 729, 783, 787, 789], "highest_polar_longitudinal_frequency_cm-1": 792}, "structure": {"cell": {"a": 5.601, "b": 13.148, "c": 5.03}, "sites": [["Sr", "4c", 0, 0.1663, 0.25], ["Te", "4c", 0, 0.4302, 0.25], ["O", "8d", 0.1874, 0.4577, 0.5724], ["O", "8d", 0.2143, 0.3332, 0.1316]], "relaxed_in": "r²SCAN", "starting_structure": "a measured one from the Crystallography Open Database"}, "ground_state": {"method": "r²SCAN", "program": "dft", "energy_above_hull_meV_per_atom": 0, "magnetic_order": "none"}, "notes_on_the_results": {"notes": ["Of the 6.15 that the ions add to the mean permittivity, 1.33 comes from the vibration at 95 cm⁻¹ (kinetic energy 63% Sr, 19% O and 18% Te), 0.86 from that at 166 cm⁻¹ (67% Sr, 19% Te and 15% O) and 0.74 from that at 257 cm⁻¹ (71% O, 16% Sr and 13% Te). The polar vibrations' mean frequency, weighted by what each adds and taken over inverse squares, is 152 cm⁻¹. That leaves out those under 95 cm⁻¹, which together add only 0.04.", "The lowest optical vibration's kinetic energy is 63% Sr, 25% O and 12% Te, and the highest one's 89% O and 11% Te.", "The structure's symmetry forbids piezoelectricity."]}, "run_times": {"this_property": ["r²SCAN DFPT Γ-point phonons, permittivity and Born charges with their ground state (24 atoms, 24 k-points, 6×6×6 k-mesh for the field's response in a reduced basis): 6.2 min on 16 vCPUs (AMD EPYC)."]}}